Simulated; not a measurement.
{"material": "monolayer PbI₂ on TiN(100)", "family": "contacts to monolayer semiconductors", "design": {"channel": "PbI2", "contact": "TiN", "face": null}, "system": "monolayer PbI₂ on TiN(100)", "channel": "PbI₂", "contact": "TiN", "contact_structure": "rock salt", "contact_face": "(100)", "method": "One unstrained sheet on a slab of the contact, relaxed in r²SCAN+rVV10 by our DFT code, with 0.1 eV of Gaussian smearing, from a structure that the learned potential PET-MAD had chosen and relaxed. The Fermi level and the electrostatic potential are from r²SCAN+rVV10 single points in our DFT code. The work of separation is from r²SCAN+rVV10 single points on the whole and its two parts, in our DFT code. The free sheet's HSE06 band edges, from our DFT code, with spin–orbit shifts from HSE06 runs with and without the coupling in our DFT code, are placed by the electrostatic potential at the sheet's innermost atoms. The values are the cells' weighted mean. The check against measurements used spin–orbit shifts from r²SCAN+rVV10 in VASP, and wasn't repeated with the shifts that are used here.", "check_against_measurements": {"summary": "Against published spectra of 18 monolayers on clean conductors (such as those of Bruix et al.), hole barriers were 0.20 eV off (root mean square, and 0.64 at worst), and the change from one channel to another 0.13 eV off, while three monolayer transistors' electron barriers (Xing et al. and Liu et al.) were 0.16 to 0.63 eV under the calculated ones. The change from one contact to another is much less sure: in those spectra it was 0.23 eV off, no better than predicting no change (0.20), and in devices, mostly of thicker flakes that were calculated as one sheet, it was 0.34 eV off against 0.42, a gain that rests on one laboratory's series, with only 5 of 14 large calculated changes measured at half their size or more. One more measured contact gave no result, as its relaxation didn't settle. A later comparison, with one spectrum each of MoSSe, WSSe, PtTe₂, phosphorene, arsenene and PbI₂ (such as that of Sakano et al.), was worse: their hole barriers were 0.38 eV off (0.73 for phosphorene), and a change of channel 0.41 eV, against 0.73 for predicting none. Beyond those, only the dichalcogenides of Mo and W, PtSe₂, InSe and GaSe were compared. The other properties, the metallic compounds and most of the other contacts weren't.", "properties": {"electron barrier": {"bar": "missed, with an error of 0.23 eV in a change of contact in spectra, against 0.20 for predicting no change, though it met the bar in devices and, over all the spectra, for a change of channel", "least_change_taken_as_resolved": "0.45 eV"}, "hole barrier": {"bar": "missed, with an error of 0.23 eV in a change of contact in spectra, against 0.20 for predicting no change, though it met the bar in devices and, over all the spectra, for a change of channel", "least_change_taken_as_resolved": "0.45 eV"}}, "failed": {"a barrier's change between two contacts, against spectra": "an error in a change of 0.23 eV, against a bar of 0.40 and 0.20 for predicting no change, though it beat that against devices"}}, "limits": "This is an ideal, clean and static contact to an undoped sheet, unlike a metal that is evaporated straight onto one. The free sheet's edges are moved rigidly, which leaves out the contact's screening of the gap and the mixing of their states. Barriers read from transistors can be far lower. Only pure Fe, Co and Ni have spin, and no charge density wave is looked for, though a contact's free top layer can relax into one. The sheet can shift one thin slab's work function by up to about 0.3 eV.", "definitions": "The electron barrier is the sheet's conduction edge less the Fermi level, and the hole barrier the Fermi level less its valence edge. The spacing is between the two facing planes of atoms. The work of separation parts the two without letting either relax.", "free_sheet": {"structure": "1T", "lattice_A": [4.556, 4.556], "ionisation_energy_eV": 6.732, "electron_affinity_eV": 4.278}, "values": {"electron_barrier_eV": null, "hole_barrier_eV": null, "work_function_of_slab_underside_eV": 2.845, "vacuum_level_change_on_adding_sheet_eV": 0.622, "rigid_work_of_separation_J_per_m2": 0.375, "spacing_between_outer_planes_A": 3.266}, "cells": [{"contact_thickness": "5 planes", "contact_strains": [0.0385, -0.0303], "area_A2": 107.84, "weight": 0.5, "values": {"electron_barrier_eV": null, "hole_barrier_eV": null, "work_function_of_slab_underside_eV": 2.825, "vacuum_level_change_on_adding_sheet_eV": 0.635, "rigid_work_of_separation_J_per_m2": 0.381, "spacing_between_outer_planes_A": 3.251}, "largest_force_eV_per_A": 0.013, "structure_from_learned_potential": {"cell_A": [[-9.111, 0.0, 0.0], [2.278, -11.836, 0.0], [0.0, 0.0, 29.773]], "symbols": ["I", "Pb", "I", "I", "Pb", "I", "I", "Pb", "I", "I", "Pb", "I", "I", "Pb", "I", "I", "Pb", "I", "Ti", "Ti", "Ti", "Ti", "Ti", "Ti", "Ti", "Ti", "Ti", "Ti", "Ti", "Ti", "N", "N", "N", "N", "N", "N", "N", "N", "N", "N", "N", "N", "Ti", "Ti", "Ti", "Ti", "Ti", "Ti", "Ti", "Ti", "Ti", "Ti", "Ti", "Ti", "N", "N", "N", "N", "N", "N", "N", "N", "N", "N", "N", "N", "Ti", "Ti", "Ti", "Ti", "Ti", "Ti", "Ti", "Ti", "Ti", "Ti", "Ti", "Ti", "N", "N", "N", "N", "N", "N", "N", "N", "N", "N", "N", "N", "Ti", "Ti", "Ti", "Ti", "Ti", "Ti", "Ti", "Ti", "Ti", "Ti", "Ti", "Ti", "N", "N", "N", "N", "N", "N", "N", "N", "N", "N", "N", "N", "Ti", "Ti", "Ti", "Ti", "Ti", "Ti", "Ti", "Ti", "Ti", "Ti", "Ti", "Ti", "N", "N", "N", "N", "N", "N", "N", "N", "N", "N", "N", "N"], "positions_A": [[-11.757, -8.335, 22.616], [-11.804, -5.624, 20.844], [-9.511, -6.81, 18.835], [-14.061, -4.364, 22.773], [-14.063, -1.733, 20.87], [-11.846, -3.012, 18.84], [-7.286, -8.329, 22.649], [-7.217, -5.64, 20.861], [-4.948, -6.935, 18.906], [-9.508, -4.348, 22.738], [-9.484, -1.75, 20.803], [-7.126, -3.051, 18.861], [-11.725, -0.325, 22.629], [-11.792, 2.242, 20.699], [-9.458, 0.778, 18.801], [-7.262, -0.394, 22.696], [-7.256, 2.208, 20.791], [-5.036, 0.812, 18.874], [-6.643, -8.88, 15.42], [-6.452, -5.916, 15.422], [-6.267, -2.961, 15.438], [-6.078, -0.006, 15.427], [-3.606, -8.879, 15.419], [-3.416, -5.915, 15.423], [-3.227, -2.962, 15.447], [-3.04, -0.006, 15.422], [-0.571, -8.875, 15.419], [-0.377, -5.92, 15.436], [-0.191, -2.961, 15.424], [-0.002, -0.0, 15.439], [-2.175, -10.351, 15.562], [-1.999, -7.4, 15.58], [-1.797, -4.443, 15.58], [-1.607, -1.474, 15.584], [0.85, -10.351, 15.566], [1.055, -7.399, 15.576], [-7.88, -4.443, 15.581], [-7.687, -1.474, 15.582], [-5.211, -10.352, 15.585], [-5.029, -7.4, 15.555], [-4.841, -4.441, 15.594], [-4.65, -1.478, 15.589], [0.854, -10.357, 13.417], [1.044, -7.398, 13.417], [-7.878, -4.438, 13.417], [-7.688, -1.48, 13.417], [-5.22, -10.357, 13.417], [-5.03, -7.398, 13.417], [-4.84, -4.438, 13.417], [-4.651, -1.48, 13.417], [-2.183, -10.357, 13.417], [-1.993, -7.398, 13.417], [-1.803, -4.438, 13.417], [-1.614, -1.48, 13.417], [-6.074, 0.0, 13.42], [-3.607, -8.877, 13.42], [-3.417, -5.918, 13.42], [-3.227, -2.959, 13.42], [-3.037, 0.0, 13.42], [-0.57, -8.877, 13.42], [-0.38, -5.918, 13.42], [-0.19, -2.959, 13.42], [0.0, 0.0, 13.42], [-6.644, -8.877, 13.42], [-6.454, -5.918, 13.42], [-6.264, -2.959, 13.42], [-3.037, 0.0, 11.304], [-0.57, -8.877, 11.304], [-0.38, -5.918, 11.304], [-0.19, -2.959, 11.304], [0.0, 0.0, 11.304], [-6.644, -8.877, 11.304], [-6.454, -5.918, 11.304], [-6.264, -2.959, 11.304], [-6.074, 0.0, 11.304], [-3.607, -8.877, 11.304], [-3.417, -5.918, 11.304], [-3.227, -2.959, 11.304], [-7.688, -1.48, 11.297], [-5.22, -10.357, 11.297], [-5.03, -7.398, 11.297], [-4.84, -4.438, 11.297], [-4.651, -1.48, 11.297], [-2.183, -10.357, 11.297], [-1.993, -7.398, 11.297], [-1.803, -4.438, 11.297], [-1.614, -1.48, 11.297], [0.854, -10.357, 11.297], [1.044, -7.398, 11.297], [-7.878, -4.438, 11.297], [-4.651, -1.48, 9.186], [-2.183, -10.357, 9.186], [-1.993, -7.398, 9.186], [-1.803, -4.438, 9.186], [-1.614, -1.48, 9.186], [0.854, -10.357, 9.186], [1.044, -7.398, 9.186], [-7.878, -4.438, 9.186], [-7.688, -1.48, 9.186], [-5.22, -10.357, 9.186], [-5.03, -7.398, 9.186], [-4.84, -4.438, 9.186], [-0.19, -2.959, 9.178], [-9.112, 0.0, 9.178], [-6.644, -8.877, 9.178], [-6.454, -5.918, 9.178], [-6.264, -2.959, 9.178], [-6.074, 0.0, 9.178], [-3.607, -8.877, 9.178], [-3.417, -5.918, 9.178], [-3.227, -2.959, 9.178], [-3.037, 0.0, 9.178], [-0.57, -8.877, 9.178], [-0.38, -5.918, 9.178], [-6.264, -2.959, 7.185], [-6.074, 0.0, 7.185], [-3.607, -8.877, 7.185], [-3.417, -5.918, 7.185], [-3.227, -2.959, 7.185], [-3.037, 0.0, 7.185], [-0.57, -8.877, 7.185], [-0.38, -5.918, 7.185], [-0.19, -2.959, 7.185], [-9.112, 0.0, 7.185], [-6.644, -8.877, 7.185], [-6.454, -5.918, 7.185], [-1.803, -4.438, 7.0], [-1.614, -1.48, 7.0], [0.854, -10.357, 7.0], [1.044, -7.398, 7.0], [-7.878, -4.438, 7.0], [-7.688, -1.48, 7.0], [-5.22, -10.357, 7.0], [-5.03, -7.398, 7.0], [-4.84, -4.438, 7.0], [-4.651, -1.48, 7.0], [-2.183, -10.357, 7.0], [-1.993, -7.398, 7.0]]}, "structure_after_dft": {"cell_A": [[-9.111, 0.0, 0.0], [2.278, -11.836, 0.0], [0.0, 0.0, 29.773]], "symbols": ["I", "Pb", "I", "I", "Pb", "I", "I", "Pb", "I", "I", "Pb", "I", "I", "Pb", "I", "I", "Pb", "I", "Ti", "Ti", "Ti", "Ti", "Ti", "Ti", "Ti", "Ti", "Ti", "Ti", "Ti", "Ti", "N", "N", "N", "N", "N", "N", "N", "N", "N", "N", "N", "N", "Ti", "Ti", "Ti", "Ti", "Ti", "Ti", "Ti", "Ti", "Ti", "Ti", "Ti", "Ti", "N", "N", "N", "N", "N", "N", "N", "N", "N", "N", "N", "N", "Ti", "Ti", "Ti", "Ti", "Ti", "Ti", "Ti", "Ti", "Ti", "Ti", "Ti", "Ti", "N", "N", "N", "N", "N", "N", "N", "N", "N", "N", "N", "N", "Ti", "Ti", "Ti", "Ti", "Ti", "Ti", "Ti", "Ti", "Ti", "Ti", "Ti", "Ti", "N", "N", "N", "N", "N", "N", "N", "N", "N", "N", "N", "N", "Ti", "Ti", "Ti", "Ti", "Ti", "Ti", "Ti", "Ti", "Ti", "Ti", "Ti", "Ti", "N", "N", "N", "N", "N", "N", "N", "N", "N", "N", "N", "N"], "positions_A": [[-11.721, -8.325, 22.47], [-11.796, -5.632, 20.701], [-9.512, -6.831, 18.728], [-14.06, -4.363, 22.613], [-14.07, -1.738, 20.718], [-11.867, -3.016, 18.72], [-7.309, -8.327, 22.496], [-7.228, -5.643, 20.728], [-4.957, -6.955, 18.836], [-9.518, -4.319, 22.575], [-9.489, -1.75, 20.614], [-7.125, -3.06, 18.74], [-11.714, -0.334, 22.449], [-11.784, 2.228, 20.532], [-9.421, 0.829, 18.7], [-7.285, -0.426, 22.544], [-7.24, 2.205, 20.696], [-5.051, 0.823, 18.769], [-6.642, -8.878, 15.423], [-6.453, -5.919, 15.427], [-6.268, -2.958, 15.448], [-6.07, 0.003, 15.437], [-3.608, -8.878, 15.423], [-3.418, -5.918, 15.428], [-3.224, -2.959, 15.455], [-3.038, -0.002, 15.425], [-0.57, -8.874, 15.423], [-0.38, -5.924, 15.445], [-0.19, -2.959, 15.428], [-0.0, 0.007, 15.447], [-2.175, -10.35, 15.543], [-2.002, -7.402, 15.565], [-1.8, -4.444, 15.563], [-1.61, -1.476, 15.568], [0.846, -10.35, 15.55], [1.052, -7.402, 15.561], [-7.882, -4.445, 15.562], [-7.69, -1.475, 15.564], [-5.214, -10.35, 15.572], [-5.032, -7.402, 15.539], [-4.844, -4.444, 15.575], [-4.65, -1.476, 15.575], [0.854, -10.357, 13.424], [1.044, -7.398, 13.424], [-7.878, -4.438, 13.424], [-7.688, -1.48, 13.424], [-5.22, -10.357, 13.424], [-5.03, -7.398, 13.424], [-4.84, -4.438, 13.424], [-4.651, -1.48, 13.424], [-2.183, -10.357, 13.424], [-1.993, -7.398, 13.424], [-1.803, -4.438, 13.424], [-1.614, -1.48, 13.424], [-6.074, 0.0, 13.424], [-3.607, -8.877, 13.424], [-3.417, -5.918, 13.424], [-3.227, -2.959, 13.424], [-3.037, 0.0, 13.424], [-0.57, -8.877, 13.424], [-0.38, -5.918, 13.424], [-0.19, -2.959, 13.424], [0.0, 0.0, 13.424], [-6.644, -8.877, 13.424], [-6.454, -5.918, 13.424], [-6.264, -2.959, 13.424], [-3.037, 0.0, 11.306], [-0.57, -8.877, 11.306], [-0.38, -5.918, 11.306], [-0.19, -2.959, 11.306], [0.0, 0.0, 11.306], [-6.644, -8.877, 11.306], [-6.454, -5.918, 11.306], [-6.264, -2.959, 11.306], [-6.074, 0.0, 11.306], [-3.607, -8.877, 11.306], [-3.417, -5.918, 11.306], [-3.227, -2.959, 11.306], [-7.688, -1.48, 11.308], [-5.22, -10.357, 11.308], [-5.03, -7.398, 11.308], [-4.84, -4.438, 11.308], [-4.651, -1.48, 11.308], [-2.183, -10.357, 11.308], [-1.993, -7.398, 11.308], [-1.803, -4.438, 11.308], [-1.614, -1.48, 11.308], [0.854, -10.357, 11.308], [1.044, -7.398, 11.308], [-7.878, -4.438, 11.308], [-4.651, -1.48, 9.196], [-2.183, -10.357, 9.196], [-1.993, -7.398, 9.196], [-1.803, -4.438, 9.196], [-1.614, -1.48, 9.196], [0.854, -10.357, 9.196], [1.044, -7.398, 9.196], [-7.878, -4.438, 9.196], [-7.688, -1.48, 9.196], [-5.22, -10.357, 9.196], [-5.03, -7.398, 9.196], [-4.84, -4.438, 9.196], [-0.19, -2.959, 9.195], [-9.112, 0.0, 9.195], [-6.644, -8.877, 9.195], [-6.454, -5.918, 9.195], [-6.264, -2.959, 9.195], [-6.074, 0.0, 9.195], [-3.607, -8.877, 9.195], [-3.417, -5.918, 9.195], [-3.227, -2.959, 9.195], [-3.037, 0.0, 9.195], [-0.57, -8.877, 9.195], [-0.38, -5.918, 9.195], [-6.264, -2.959, 7.197], [-6.074, 0.0, 7.197], [-3.607, -8.877, 7.197], [-3.417, -5.918, 7.197], [-3.227, -2.959, 7.197], [-3.037, 0.0, 7.197], [-0.57, -8.877, 7.197], [-0.38, -5.918, 7.197], [-0.19, -2.959, 7.197], [-9.112, 0.0, 7.197], [-6.644, -8.877, 7.197], [-6.454, -5.918, 7.197], [-1.803, -4.438, 7.03], [-1.614, -1.48, 7.03], [0.854, -10.357, 7.03], [1.044, -7.398, 7.03], [-7.878, -4.438, 7.03], [-7.688, -1.48, 7.03], [-5.22, -10.357, 7.03], [-5.03, -7.398, 7.03], [-4.84, -4.438, 7.03], [-4.651, -1.48, 7.03], [-2.183, -10.357, 7.03], [-1.993, -7.398, 7.03]]}}, {"contact_thickness": "6 planes", "contact_strains": [0.0385, -0.0303], "area_A2": 107.84, "weight": 0.5, "values": {"electron_barrier_eV": null, "hole_barrier_eV": null, "work_function_of_slab_underside_eV": 2.864, "vacuum_level_change_on_adding_sheet_eV": 0.609, "rigid_work_of_separation_J_per_m2": 0.368, "spacing_between_outer_planes_A": 3.281}, "largest_force_eV_per_A": 0.023, "structure_from_learned_potential": {"cell_A": [[-9.111, 0.0, 0.0], [2.278, -11.836, 0.0], [0.0, 0.0, 31.9]], "symbols": ["I", "Pb", "I", "I", "Pb", "I", "I", "Pb", "I", "I", "Pb", "I", "I", "Pb", "I", "I", "Pb", "I", "Ti", "Ti", "Ti", "Ti", "Ti", "Ti", "Ti", "Ti", "Ti", "Ti", "Ti", "Ti", "N", "N", "N", "N", "N", "N", "N", "N", "N", "N", "N", "N", "Ti", "Ti", "Ti", "Ti", "Ti", "Ti", "Ti", "Ti", "Ti", "Ti", "Ti", "Ti", "N", "N", "N", "N", "N", "N", "N", "N", "N", "N", "N", "N", "Ti", "Ti", "Ti", "Ti", "Ti", "Ti", "Ti", "Ti", "Ti", "Ti", "Ti", "Ti", "N", "N", "N", "N", "N", "N", "N", "N", "N", "N", "N", "N", "Ti", "Ti", "Ti", "Ti", "Ti", "Ti", "Ti", "Ti", "Ti", "Ti", "Ti", "Ti", "N", "N", "N", "N", "N", "N", "N", "N", "N", "N", "N", "N", "Ti", "Ti", "Ti", "Ti", "Ti", "Ti", "Ti", "Ti", "Ti", "Ti", "Ti", "Ti", "N", "N", "N", "N", "N", "N", "N", "N", "N", "N", "N", "N", "Ti", "Ti", "Ti", "Ti", "Ti", "Ti", "Ti", "Ti", "Ti", "Ti", "Ti", "Ti", "N", "N", "N", "N", "N", "N", "N", "N", "N", "N", "N", "N"], "positions_A": [[-11.761, -8.329, 24.742], [-11.814, -5.621, 22.969], [-9.517, -6.808, 20.964], [-14.068, -4.362, 24.9], [-14.071, -1.732, 22.996], [-11.854, -3.01, 20.966], [-7.294, -8.326, 24.772], [-7.227, -5.635, 22.989], [-4.961, -6.936, 21.036], [-9.521, -4.348, 24.87], [-9.495, -1.75, 22.935], [-7.136, -3.046, 20.99], [-11.735, -0.323, 24.758], [-11.798, 2.242, 22.825], [-9.463, 0.778, 20.932], [-7.269, -0.398, 24.823], [-7.261, 2.207, 22.92], [-5.043, 0.813, 20.999], [-6.643, -8.88, 17.547], [-6.452, -5.916, 17.549], [-6.268, -2.961, 17.565], [-6.077, -0.005, 17.555], [-3.606, -8.879, 17.546], [-3.416, -5.916, 17.55], [-3.227, -2.962, 17.574], [-3.04, -0.006, 17.549], [-0.572, -8.875, 17.546], [-0.377, -5.92, 17.563], [-0.191, -2.96, 17.551], [-0.002, -0.0, 17.566], [-2.175, -10.351, 17.691], [-1.999, -7.4, 17.71], [-1.798, -4.443, 17.709], [-1.607, -1.474, 17.714], [0.85, -10.351, 17.695], [1.054, -7.399, 17.706], [-7.881, -4.443, 17.71], [-7.688, -1.474, 17.711], [-5.212, -10.352, 17.714], [-5.03, -7.4, 17.684], [-4.842, -4.441, 17.724], [-4.65, -1.478, 17.718], [0.854, -10.357, 15.54], [1.044, -7.398, 15.54], [-7.878, -4.438, 15.54], [-7.688, -1.48, 15.54], [-5.22, -10.357, 15.54], [-5.03, -7.398, 15.54], [-4.84, -4.438, 15.54], [-4.651, -1.48, 15.54], [-2.183, -10.357, 15.54], [-1.993, -7.398, 15.54], [-1.803, -4.438, 15.54], [-1.614, -1.48, 15.54], [-6.074, 0.0, 15.555], [-3.607, -8.877, 15.555], [-3.417, -5.918, 15.555], [-3.227, -2.959, 15.555], [-3.037, 0.0, 15.555], [-0.57, -8.877, 15.555], [-0.38, -5.918, 15.555], [-0.19, -2.959, 15.555], [0.0, 0.0, 15.555], [-6.644, -8.877, 15.555], [-6.454, -5.918, 15.555], [-6.264, -2.959, 15.555], [-3.037, 0.0, 13.46], [-0.57, -8.877, 13.46], [-0.38, -5.918, 13.46], [-0.19, -2.959, 13.46], [0.0, 0.0, 13.46], [-6.644, -8.877, 13.46], [-6.454, -5.918, 13.46], [-6.264, -2.959, 13.46], [-6.074, 0.0, 13.46], [-3.607, -8.877, 13.46], [-3.417, -5.918, 13.46], [-3.227, -2.959, 13.46], [-7.688, -1.48, 13.402], [-5.22, -10.357, 13.402], [-5.03, -7.398, 13.402], [-4.84, -4.438, 13.402], [-4.651, -1.48, 13.402], [-2.183, -10.357, 13.402], [-1.993, -7.398, 13.402], [-1.803, -4.438, 13.402], [-1.614, -1.48, 13.402], [0.854, -10.357, 13.402], [1.044, -7.398, 13.402], [-7.878, -4.438, 13.402], [-4.651, -1.48, 11.272], [-2.183, -10.357, 11.272], [-1.993, -7.398, 11.272], [-1.803, -4.438, 11.272], [-1.614, -1.48, 11.272], [0.854, -10.357, 11.272], [1.044, -7.398, 11.272], [-7.878, -4.438, 11.272], [-7.688, -1.48, 11.272], [-5.22, -10.357, 11.272], [-5.03, -7.398, 11.272], [-4.84, -4.438, 11.272], [-0.19, -2.959, 11.322], [-9.112, 0.0, 11.322], [-6.644, -8.877, 11.322], [-6.454, -5.918, 11.322], [-6.264, -2.959, 11.322], [-6.074, 0.0, 11.322], [-3.607, -8.877, 11.322], [-3.417, -5.918, 11.322], [-3.227, -2.959, 11.322], [-3.037, 0.0, 11.322], [-0.57, -8.877, 11.322], [-0.38, -5.918, 11.322], [-6.264, -2.959, 9.192], [-6.074, 0.0, 9.192], [-3.607, -8.877, 9.192], [-3.417, -5.918, 9.192], [-3.227, -2.959, 9.192], [-3.037, 0.0, 9.192], [-0.57, -8.877, 9.192], [-0.38, -5.918, 9.192], [-0.19, -2.959, 9.192], [-9.112, 0.0, 9.192], [-6.644, -8.877, 9.192], [-6.454, -5.918, 9.192], [-1.803, -4.438, 9.171], [-1.614, -1.48, 9.171], [0.854, -10.357, 9.171], [1.044, -7.398, 9.171], [-7.878, -4.438, 9.171], [-7.688, -1.48, 9.171], [-5.22, -10.357, 9.171], [-5.03, -7.398, 9.171], [-4.84, -4.438, 9.171], [-4.651, -1.48, 9.171], [-2.183, -10.357, 9.171], [-1.993, -7.398, 9.171], [-7.878, -4.438, 7.187], [-7.688, -1.48, 7.187], [-5.22, -10.357, 7.187], [-5.03, -7.398, 7.187], [-4.84, -4.438, 7.187], [-4.651, -1.48, 7.187], [-2.183, -10.357, 7.187], [-1.993, -7.398, 7.187], [-1.803, -4.438, 7.187], [-1.614, -1.48, 7.187], [0.854, -10.357, 7.187], [1.044, -7.398, 7.187], [-3.417, -5.918, 7.0], [-3.227, -2.959, 7.0], [-3.037, 0.0, 7.0], [-0.57, -8.877, 7.0], [-0.38, -5.918, 7.0], [-0.19, -2.959, 7.0], [-9.112, 0.0, 7.0], [-6.644, -8.877, 7.0], [-6.454, -5.918, 7.0], [-6.264, -2.959, 7.0], [-6.074, 0.0, 7.0], [-3.607, -8.877, 7.0]]}, "structure_after_dft": {"cell_A": [[-9.111, 0.0, 0.0], [2.278, -11.836, 0.0], [0.0, 0.0, 31.9]], "symbols": ["I", "Pb", "I", "I", "Pb", "I", "I", "Pb", "I", "I", "Pb", "I", "I", "Pb", "I", "I", "Pb", "I", "Ti", "Ti", "Ti", "Ti", "Ti", "Ti", "Ti", "Ti", "Ti", "Ti", "Ti", "Ti", "N", "N", "N", "N", "N", "N", "N", "N", "N", "N", "N", "N", "Ti", "Ti", "Ti", "Ti", "Ti", "Ti", "Ti", "Ti", "Ti", "Ti", "Ti", "Ti", "N", "N", "N", "N", "N", "N", "N", "N", "N", "N", "N", "N", "Ti", "Ti", "Ti", "Ti", "Ti", "Ti", "Ti", "Ti", "Ti", "Ti", "Ti", "Ti", "N", "N", "N", "N", "N", "N", "N", "N", "N", "N", "N", "N", "Ti", "Ti", "Ti", "Ti", "Ti", "Ti", "Ti", "Ti", "Ti", "Ti", "Ti", "Ti", "N", "N", "N", "N", "N", "N", "N", "N", "N", "N", "N", "N", "Ti", "Ti", "Ti", "Ti", "Ti", "Ti", "Ti", "Ti", "Ti", "Ti", "Ti", "Ti", "N", "N", "N", "N", "N", "N", "N", "N", "N", "N", "N", "N", "Ti", "Ti", "Ti", "Ti", "Ti", "Ti", "Ti", "Ti", "Ti", "Ti", "Ti", "Ti", "N", "N", "N", "N", "N", "N", "N", "N", "N", "N", "N", "N"], "positions_A": [[-11.736, -8.322, 24.617], [-11.805, -5.633, 22.837], [-9.519, -6.84, 20.871], [-14.069, -4.364, 24.749], [-14.078, -1.736, 22.855], [-11.87, -3.016, 20.863], [-7.312, -8.324, 24.642], [-7.238, -5.642, 22.864], [-4.969, -6.955, 20.973], [-9.53, -4.321, 24.714], [-9.5, -1.748, 22.761], [-7.142, -3.055, 20.884], [-11.729, -0.338, 24.597], [-11.793, 2.233, 22.684], [-9.436, 0.837, 20.848], [-7.29, -0.426, 24.684], [-7.25, 2.208, 22.836], [-5.052, 0.831, 20.914], [-6.642, -8.877, 17.533], [-6.453, -5.918, 17.536], [-6.267, -2.958, 17.554], [-6.072, 0.002, 17.544], [-3.607, -8.878, 17.532], [-3.418, -5.918, 17.536], [-3.225, -2.959, 17.56], [-3.038, -0.001, 17.534], [-0.571, -8.875, 17.532], [-0.379, -5.922, 17.551], [-0.19, -2.96, 17.536], [-0.001, 0.005, 17.552], [-2.175, -10.35, 17.664], [-2.003, -7.402, 17.686], [-1.8, -4.444, 17.683], [-1.61, -1.476, 17.689], [0.846, -10.351, 17.671], [1.052, -7.401, 17.681], [-7.883, -4.445, 17.683], [-7.69, -1.475, 17.684], [-5.215, -10.35, 17.692], [-5.032, -7.402, 17.66], [-4.843, -4.444, 17.696], [-4.65, -1.476, 17.694], [0.854, -10.357, 15.524], [1.044, -7.398, 15.524], [-7.878, -4.438, 15.524], [-7.688, -1.48, 15.524], [-5.22, -10.357, 15.524], [-5.03, -7.398, 15.524], [-4.84, -4.438, 15.524], [-4.651, -1.48, 15.524], [-2.183, -10.357, 15.524], [-1.993, -7.398, 15.524], [-1.803, -4.438, 15.524], [-1.614, -1.48, 15.524], [-6.074, 0.0, 15.558], [-3.607, -8.877, 15.558], [-3.417, -5.918, 15.558], [-3.227, -2.959, 15.558], [-3.037, 0.0, 15.558], [-0.57, -8.877, 15.558], [-0.38, -5.918, 15.558], [-0.19, -2.959, 15.558], [0.0, 0.0, 15.558], [-6.644, -8.877, 15.558], [-6.454, -5.918, 15.558], [-6.264, -2.959, 15.558], [-3.037, 0.0, 13.459], [-0.57, -8.877, 13.459], [-0.38, -5.918, 13.459], [-0.19, -2.959, 13.459], [0.0, 0.0, 13.459], [-6.644, -8.877, 13.459], [-6.454, -5.918, 13.459], [-6.264, -2.959, 13.459], [-6.074, 0.0, 13.459], [-3.607, -8.877, 13.459], [-3.417, -5.918, 13.459], [-3.227, -2.959, 13.459], [-7.688, -1.48, 13.407], [-5.22, -10.357, 13.407], [-5.03, -7.398, 13.407], [-4.84, -4.438, 13.407], [-4.651, -1.48, 13.407], [-2.183, -10.357, 13.407], [-1.993, -7.398, 13.407], [-1.803, -4.438, 13.407], [-1.614, -1.48, 13.407], [0.854, -10.357, 13.407], [1.044, -7.398, 13.407], [-7.878, -4.438, 13.407], [-4.651, -1.48, 11.295], [-2.183, -10.357, 11.295], [-1.993, -7.398, 11.295], [-1.803, -4.438, 11.295], [-1.614, -1.48, 11.295], [0.854, -10.357, 11.295], [1.044, -7.398, 11.295], [-7.878, -4.438, 11.295], [-7.688, -1.48, 11.295], [-5.22, -10.357, 11.295], [-5.03, -7.398, 11.295], [-4.84, -4.438, 11.295], [-0.19, -2.959, 11.347], [-9.112, 0.0, 11.347], [-6.644, -8.877, 11.347], [-6.454, -5.918, 11.347], [-6.264, -2.959, 11.347], [-6.074, 0.0, 11.347], [-3.607, -8.877, 11.347], [-3.417, -5.918, 11.347], [-3.227, -2.959, 11.347], [-3.037, 0.0, 11.347], [-0.57, -8.877, 11.347], [-0.38, -5.918, 11.347], [-6.264, -2.959, 9.234], [-6.074, 0.0, 9.234], [-3.607, -8.877, 9.234], [-3.417, -5.918, 9.234], [-3.227, -2.959, 9.234], [-3.037, 0.0, 9.234], [-0.57, -8.877, 9.234], [-0.38, -5.918, 9.234], [-0.19, -2.959, 9.234], [-9.112, 0.0, 9.234], [-6.644, -8.877, 9.234], [-6.454, -5.918, 9.234], [-1.803, -4.438, 9.199], [-1.614, -1.48, 9.199], [0.854, -10.357, 9.199], [1.044, -7.398, 9.199], [-7.878, -4.438, 9.199], [-7.688, -1.48, 9.199], [-5.22, -10.357, 9.199], [-5.03, -7.398, 9.199], [-4.84, -4.438, 9.199], [-4.651, -1.48, 9.199], [-2.183, -10.357, 9.199], [-1.993, -7.398, 9.199], [-7.878, -4.438, 7.225], [-7.688, -1.48, 7.225], [-5.22, -10.357, 7.225], [-5.03, -7.398, 7.225], [-4.84, -4.438, 7.225], [-4.651, -1.48, 7.225], [-2.183, -10.357, 7.225], [-1.993, -7.398, 7.225], [-1.803, -4.438, 7.225], [-1.614, -1.48, 7.225], [0.854, -10.357, 7.225], [1.044, -7.398, 7.225], [-3.417, -5.918, 7.051], [-3.227, -2.959, 7.051], [-3.037, 0.0, 7.051], [-0.57, -8.877, 7.051], [-0.38, -5.918, 7.051], [-0.19, -2.959, 7.051], [-9.112, 0.0, 7.051], [-6.644, -8.877, 7.051], [-6.454, -5.918, 7.051], [-6.264, -2.959, 7.051], [-6.074, 0.0, 7.051], [-3.607, -8.877, 7.051]]}}], "notes_on_the_results": {"why_null": "Values of electron_barrier_eV and hole_barrier_eV that aren't known to be sound are left out."}, "run_times": ["starting structure from the learned potential PET-MAD, 2 runs (138 to 162 atoms): 55 to 56 s each on 16 vCPUs (Intel Xeon).", "r²SCAN+rVV10 relaxation in our DFT code, 2 runs (138 to 162 atoms): 216 to 504 s each on 60 vCPUs (AMD EPYC, Intel Xeon).", "r²SCAN+rVV10 single point in our DFT code, 2 runs (138 to 162 atoms): 328 to 402 s each on 60 vCPUs (AMD EPYC, Intel Xeon).", "r²SCAN+rVV10 single points on the whole and its two parts in our DFT code, 2 runs (138 to 162 atoms): 233 to 624 s each on 60 vCPUs (AMD EPYC, Intel Xeon).", "HSE06 run on the free sheet of PbI₂ for its spin–orbit shifts, without the coupling, started from r²SCAN, in our DFT code (3 atoms): 760 s on 16 vCPUs (Intel Xeon).", "HSE06 run on the free sheet of PbI₂ for its spin–orbit shifts, with the coupling, started from r²SCAN, in our DFT code (3 atoms): 3,174 s on 16 vCPUs (Intel Xeon)."]}